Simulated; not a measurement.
{"property": "migration barrier, by several methods", "host": "BeO", "host_structure": "wurtzite", "defect": "interstitial F", "charge": -1, "unpaired_electrons": 0, "definition": "The highest point of the lowest path that was found on which the guest can travel without end in at least one direction, counted from the defect's lowest form (a form is a relaxed local minimum), at a fixed charge and spin. As for diffusion in equilibrium, the path needn't pass through that form, though a guest that starts there has to get out of it first. The guest may take a host atom's site while that atom stays beside it (within 3.3 Å for the lowest form, unless the path has a lower one, and about 4.6 Å on the way, or 0.3 Å more in the larger cell). It leaves out the energy to form the defect, and any trapping at others. That path is r²SCAN's, for travel within the (0 0 1) plane. A rough first look in r²SCAN tried the charges +1 and −1. This one was taken as the lowest of those over part of the gap. It needn't be the stable one at a given Fermi level.", "in_every_method": "The structures are r²SCAN's, in fixed supercells on the host's r²SCAN lattice, and the other methods' values are at those. A method shares the doubts of those that it builds on. There is no zero-point, thermal or spin–orbit term, and the two functionals have no added dispersion term. The values are for supercells with no spin polarisation, and a state with opposite moments on two parts of the defect can be lower. A charged cell has a uniform background, and no correction, which would nearly cancel in a barrier.", "check_against_measurements": "The only measured barriers of interstitials in oxides were of H, Li and He in TiO₂, SnO₂ and In₂O₃. The methods agreed far better with each other than with those. The search can miss a lower form or path, which no later method would mend, and a measured barrier can include trapping or be along a harder direction.", "methods": [{"method": "r²SCAN", "program": "dft", "how": "Plane-wave PAW DFT, on the host's r²SCAN lattice, with the supercell fixed and all atoms free. Forms were relaxed from many starts and joined by climbing-image elastic bands, in r²SCAN at 420 eV, in 144 sites with one mean-value k-point. The search then went on from its low forms and hops in 432 sites with the Γ point. In all it took 73 relaxations and 44 bands in r²SCAN. r²SCAN's barrier is from single points on the deciding structures, at 520 eV with one mean-value k-point. Those runs were made earlier, and aren't among the times below.", "known_error": "It missed 5 measured barriers in oxides by 0.42 eV on average (at worst 1.16 too low).", "barrier_eV": 0.53}, {"method": "HSE06", "program": "dft", "how": "r²SCAN's value, plus the change from r²SCAN to HSE06 in self-consistent single points, in 144 sites at 520 eV with one mean-value k-point.", "known_error": "It missed 5 measured barriers in oxides by 0.44 eV on average (at worst 1.17 too low).", "barrier_eV": 0.47}, {"method": "RPA+ on r²SCAN's orbitals", "program": "dft", "how": "r²SCAN's value, plus the change from r²SCAN to exact exchange with random-phase correlation and a local short-range correction, evaluated once on r²SCAN's orbitals. That is for the whole cell of 144 sites at 500 eV, without the cores' correlation, at the one k-point (½, ½, 0).", "known_error": "It missed 5 measured barriers in oxides by 0.47 eV on average (at worst 1.16 too low). Another k-point moved its change by up to 0.24 eV in a test with a small gap, and by 0.03 or less in four others.", "barrier_eV": 0.59, "each_run_with_its_scf": ["16.7 minutes on 32 vCPUs, with 22 GiB", "16.2 minutes on 32 vCPUs, with 22 GiB"]}, {"method": "RPA+ on HSE06's orbitals", "program": "dft", "how": "HSE06's value, plus the change from HSE06 to exact exchange with random-phase correlation and a local short-range correction, evaluated once on HSE06's orbitals. That is for the whole cell of 144 sites at 500 eV, without the cores' correlation, at the one k-point (½, ½, 0).", "known_error": "It missed 5 measured barriers in oxides by 0.47 eV on average (at worst 1.16 too low). Other k-points moved its change by up to 0.05 eV in five hops in Si and Ge.", "barrier_eV": 0.6, "each_run_with_its_scf": ["20.4 minutes on 32 vCPUs, with 28 GiB", "23.6 minutes on 32 vCPUs, with 28 GiB"]}, {"method": "CCSD(T) embedded in RPA+", "program": "dft", "how": "The value in RPA+ on HSE06's orbitals, plus the change when coupled cluster with singles, doubles and perturbative triples replaces it for 56 electrons on and around 1 F, 6 O and 7 Be, in the same cell and at the same k-point. It keeps about 8 to 11 virtual natural orbitals for each occupied one, with an MP2 correction for more. The rest of the crystal stays in RPA+.", "known_error": "It missed 5 measured barriers in oxides by 0.46 eV on average (at worst 1.13 too low). A larger region or more virtual orbitals moved it by up to 0.03 eV in five simple closed-shell hops.", "barrier_eV": 0.63, "each_run_with_its_scf_and_rpa": ["47.0 minutes on 32 vCPUs, with 38 GiB", "38.2 minutes on 32 vCPUs, with 40 GiB"]}], "warnings_in_those_runs": {"correlation_precision": "With these settings, the correlated method runs partly below double precision."}, "structures": {"about": "r²SCAN's places in the smaller cell, in Å, of the atoms near the change, at the minimum and then at the saddle, where like atoms are paired by nearness. The saddle needn't lie beside the minimum, so the arrows needn't show a single hop, and an atom's periodic image may be nearer to the guest than the place that is shown. A star marks CCSD(T)'s region.", "unit_cell_ang": [[2.69, 0.0, 0.0], [-1.345, 2.33, 0.0], [0.0, 0.0, 4.37]], "supercell_ang": [[0.0, 9.319, 0.0], [-8.071, -4.66, 0.0], [0.0, 0.0, 13.109]], "atoms": ["F* 0.00 0.00 0.00 → -1.34 0.27 0.32", "O* -1.44 0.83 1.31 → -1.34 1.00 2.15", "Be* -1.30 0.75 -0.49 → -1.34 0.67 -1.04", "Be* -2.73 1.58 1.75 → -2.73 1.63 1.91", "Be* 0.00 1.56 1.74 → 0.04 1.63 1.91", "Be* 0.00 -1.50 -0.49 → -0.03 -1.58 -0.52", "Be* 1.30 0.75 -0.49 → 1.31 0.78 -0.47", "Be* -1.36 0.78 3.90 → -1.34 0.82 3.73", "Be* -1.35 -0.78 1.74 → -1.34 -0.63 1.70", "O* -1.51 -0.87 -1.15 → -1.34 -1.01 -1.32", "O* 1.51 -0.87 -1.15 → 1.33 -0.78 -1.03", "O* 0.00 1.75 -1.15 → 0.03 1.56 -1.13", "O* 0.00 -1.66 1.31 → 0.00 -1.55 1.17", "O* 1.44 0.83 1.31 → 1.32 0.80 1.19", "O 0.00 1.56 3.40 → 0.21 1.67 3.55", "O -2.72 1.57 3.40 → -2.90 1.67 3.55", "O -1.35 -0.78 3.40 → -1.34 -0.87 3.46", "Be 1.35 -0.78 1.74 → 1.32 -0.76 1.71", "O -2.68 1.55 -1.01 → -2.72 1.56 -1.13", "O -2.69 -1.55 1.17 → -2.69 -1.55 1.17", "Be -2.74 -1.58 -0.50 → -2.66 -1.58 -0.52", "O -4.05 0.78 1.18 → -4.01 0.80 1.19", "O -2.70 3.12 1.18 → -2.70 3.11 1.18", "O 0.00 3.11 1.17 → 0.01 3.11 1.18", "Be -4.02 0.76 -0.47 → -4.00 0.78 -0.47", "Be -1.35 3.87 1.71 → -1.34 3.87 1.72", "Be -4.03 -0.77 1.71 → -4.01 -0.76 1.71", "O -1.35 3.88 3.37 → -1.34 3.88 3.38", "Be -2.67 3.10 -0.47 → -2.69 3.07 -0.48", "Be 0.00 3.11 3.90 → 0.04 3.16 3.96", "Be -2.70 3.11 3.90 → -2.73 3.16 3.96", "Be -1.38 -0.80 -2.71 → -1.34 -0.89 -2.85", "Be 1.38 -0.80 -2.71 → 1.35 -0.79 -2.68", "Be 0.00 1.60 -2.71 → 0.04 1.57 -2.74", "O -4.07 -0.79 -1.02 → -4.02 -0.78 -1.03", "Be 0.00 3.16 -0.50 → 0.00 3.07 -0.48", "Be 2.74 -1.58 -0.50 → 2.68 -1.56 -0.47", "O 0.00 -3.09 -1.01 → 0.02 -3.15 -1.02", "O 2.68 1.55 -1.01 → 2.68 1.54 -1.01"]}, "run_times": ["r²SCAN single point, in the DFT code, 2 runs (145 atoms): 9 to 10 s each on 16 vCPUs (AMD EPYC).", "HSE06 single point, in the DFT code, 2 runs (145 atoms): 38 to 41 s each on 16 vCPUs (AMD EPYC).", "RPA+ single point on r²SCAN's orbitals, in the DFT code, 2 runs (145 atoms): 976 to 1,005 s each on 32 vCPUs (AMD EPYC).", "RPA+ single point on HSE06's orbitals, in the DFT code, 2 runs (145 atoms): 1,226 to 1,420 s each on 32 vCPUs (AMD EPYC).", "CCSD(T) within RPA+ single point on HSE06's orbitals, in the DFT code, 2 runs (145 atoms): 2,290 to 2,822 s each on 32 vCPUs (AMD EPYC)."]}